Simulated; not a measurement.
{"formula": "Cd2GeSiAs4", "space_group": "I-4", "property": "point defect", "of": {"defect": "As vacancy"}, "method": {"name": "r²SCAN+rVV10 supercell at one k-point, searched from several starting structures in PBEsol, corrected for its size, and set against HSE06's band edges", "program": "VASP 6.6.1, with our DFT code for the band edges and the permittivity, and pydefect 0.10.1 for the correction", "known_error": "Seven anion vacancies' levels were 0.6 eV from measured ones on average; formation energies were 0.5 eV off for Schottky and Frenkel pairs, nearly all in halides, and a like calculation of neutral oxygen vacancies was 0.8 eV off."}, "notes": ["Charges from +3 to −3 were calculated, in a supercell of 48 atoms whose images lie 10.9 Å apart. There, at one mean-value k-point, away from Γ, VASP relaxed 20 defect structures with PBEsol, and then, with r²SCAN+rVV10, the best at each charge that the defect held. A relaxation stops, often at its first step in the second functional, once it is predicted to gain under 4 meV more in the first or 8 meV in the second, and that gain is counted. One that runs out of steps may have up to 50 meV left. The size correction (after Kumagai and Oba) uses a static permittivity of 14.9 to 15.0 by axis.", "Only the nearest neighbours are listed, so longer bonds may be left out."], "caution": "The crystal's structure or ground state is in some doubt; see the notes after the results.", "structure": {"cell": {"a": 5.927, "c": 11.061}, "sites": [["Cd", "2a", 0, 0, 0], ["Cd", "2c", 0, 0.5, 0.25], ["Ge", "2b", 0, 0, 0.5], ["Si", "2d", 0, 0.5, 0.75], ["As", "8g", 0.2158, 0.2557, 0.6278]], "relaxed_in": "r²SCAN+rVV10", "starting_structure": "a calculated one from the Open Quantum Materials Database"}, "values": {"host_band_gap_eV": 1.01, "stable_charges": [1, -1], "transition_levels": [{"charges": "+1/-1", "above_valence_band_eV": 0.28, "below_conduction_band_eV": 0.73}], "formation_energy_with_fermi_level_at_valence_band_top_eV": {"+3": 2.53, "+2": 2.19, "+1": 1.82, "0": 2.25, "-1": 2.38, "-2": 3.61, "-3": 5.04}, "formation_energy_with_fermi_level_in_mid_gap_eV": 1.88, "growth_for_these_energies": {"favours_the_defect": "most", "chemical_potentials_from_elements_at_0_K_eV": {"As": -0.21}, "in_equilibrium_with": ["elemental Ge", "solid CdSiAs₂ from the Materials Project", "solid Cd₃As₂ from the Materials Project"]}, "opposite_growth": {"chemical_potentials_from_elements_at_0_K_eV": {"As": -0.03}, "in_equilibrium_with": ["solid CdSiAs₂ from the Materials Project", "solid GeAs₂ from the Materials Project", "solid Cd₂GeAs₄ from the Materials Project"], "adds_to_formation_energy_eV": 0.18}, "capture_of_a_carrier": {"charge_before": 1, "captures": "electron", "zero_phonon_line_eV": 0.59, "relaxation_energy_eV": 0.41, "mean_phonon_energy_meV": null, "huang_rhys_factor": null, "classical_barrier_to_nonradiative_capture_eV": null, "emission_peak_if_radiative_eV": null, "emission_width_at_300_K_eV": null}}, "ground_state": {"method": "r²SCAN+rVV10", "program": "our DFT code", "energy_above_hull_meV_per_atom": 0, "magnetic_order": "none"}, "notes_on_the_results": {"notes": ["Aligned by the mean electrostatic potential, HSE06's valence-band top lies 0.16 eV below r²SCAN+rVV10's, and its conduction-band bottom 0.20 eV above r²SCAN+rVV10's, whose gap is 0.65 eV with the supercell's settings. Unless it is said below, a deep level stays put while those edges move, so its depth changes by that edge's shift.", "The level (+1/−1) takes more than one electron at once (negative U), and there the charge 0 lies 0.14 eV higher.", "At a charge of +1, its nearest Si (at first 2.36 Å away) moves about 0.3 Å outwards, its nearest Ge (at first 2.44 Å away) moves about 0.45 Å inwards, and its 2 nearest Cd (at first 2.64 Å away) move about 0.2 Å outwards. At a charge of −1, one Cd atom nearby moves 1.6 Å towards the site, and then has 1 Si at 2.66 Å, 1 Ge at 2.84 Å, 2 As at 2.94 Å and 1 Cd at 3.57 Å.", "At a charge of −3 it or the atoms near it can rearrange, but the best such structure that was found misses being stable by 0.63 eV where it comes nearest: one Cd atom nearby moves 1.6 Å towards the site, and then has 1 Si at 2.64 Å, 1 Cd at 2.73 Å, 1 Ge at 2.86 Å and 2 As at 2.91 to 3.11 Å.", "At a charge of +1 the defect can capture an electron from the conduction-band bottom, which frees 0.59 eV. The atoms then rearrange, by 19.4 amu^½ Å in mass-weighted distance, and give 0.41 eV to phonons, so the emission peaks at 0.17 eV. An atom moves by 1.5 Å or more, so that distance is too long if a like site lies nearer. By the forces that set off that motion, the phonons' mean energy is 19 meV, and so the Huang–Rhys factor is 22. That makes the band 0.21 eV wide at half its height in the cold, and 0.35 eV at 300 K. The two states' parabolas cross 0.02 eV up, which is the classical barrier to capture without light. Any error in HSE06's gap passes into these energies. This capture is at the level (+1/0), 0.42 eV above the valence-band top and 0.59 eV below the conduction-band bottom. That isn't among the levels above, since the state at a charge of 0 misses being stable by 0.14 eV where it comes nearest. In that state, with one unpaired electron and 53% of the atoms' spin on one Ge, four As and one Si, one Cd atom nearby moves 1.5 Å towards the site, and then has 1 Si at 2.77 Å, 1 Ge at 2.87 Å, 2 As at 2.89 to 2.94 Å and 1 Cd at 3.55 Å. One pair of parabolas doesn't describe so long a move, so the phonons' energy, the Huang–Rhys factor and the barrier can't be trusted. By these energies so much of what the capture frees goes to phonons that it would hardly give light, so its peak and width are only for information. In our tests in GaN, this method's emission peaks were 0.15 to 0.9 eV too low.", "The remaining notes are on the crystal's structure and ground state.", "At its size, the gap in r²SCAN+rVV10 is typically 20 to 40% too narrow, by our tests, and can be under half the real one."]}, "run_times": {"this_property": ["Our DFT code, r²SCAN single point, 2 runs (8 atoms): 8 s (4×4×4 k-mesh) and 16 s (200 k-points) on 4 vCPUs (AMD EPYC).", "Our DFT code, r²SCAN single point with band energies, 3 runs (8 atoms): from 13 s (128 k-points, bands at 3 k-points) to 30 s (128 k-points, bands at 97 k-points) on 4 vCPUs (AMD EPYC), summing to 56 s.", "Our DFT code, HSE06 single point with band energies (8 atoms, 75 k-points, bands at 2 k-points): 71 s on 16 vCPUs (AMD EPYC).", "Our DFT code, r²SCAN DFPT Γ-point phonons, permittivity and Born charges with their ground state (8 atoms, 200 k-points, further k-points of its own for the field's response): 2.4 min on 16 vCPUs (AMD EPYC).", "pydefect, finite-size charge corrections, 24 runs: 2 to 3 s each on 4 vCPUs (Intel Xeon), summing to 56 s.", "Its runs, timed or not, include those on the perfect crystal, and any on an element, but not those behind its hull of competing phases."]}}